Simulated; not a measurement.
{"formula": "SnAs", "space_group": "Fm-3m", "property": "Bader charges", "method": {"name": "r²SCAN, with Bader's analysis of the density", "program": "our DFT code", "known_error": "In our tests on over 100 crystals, our DFT code's and VASP's mean charges of an element differed by 0.01 e in the median, and by about 0.3 e at most, in perchlorates, where our DFT code's match a calculation with all the electrons."}, "notes": ["A Bader charge is not an oxidation state: in a salt it's usually smaller, and in an alloy it also counts how the atoms share the space.", "Our own script averages the atoms' charges, and gives any maximum of the density on a bond between two like atoms of a non-metal or metalloid to those atoms.", "Electrons between the atoms, as in an electride, count as an atom's unless the density has a maximum there.", "The values leave out spin–orbit coupling.", "The remaining notes are on the crystal's structure and ground state.", "A real form can lie above another if it is made at high pressure or temperature. DFT can also misrank two forms, as r²SCAN puts rutile above anatase, and hcp Co above bcc."], "structure": {"cell": {"a": 5.75}, "sites": [["Sn", "4a", 0, 0, 0], ["As", "4b", 0.5, 0.5, 0.5]], "relaxed_in": "r²SCAN", "starting_structure": "a calculated one from the Materials Project"}, "values": {"mean_charges_e": {"Sn": 0.74, "As": -0.74}, "mean_basin_volumes_Å3": {"Sn": 21.9, "As": 25.7}}, "ground_state": {"method": "r²SCAN", "program": "our DFT code", "energy_above_hull_meV_per_atom": 29, "magnetic_order": "none"}, "notes_on_the_results": {"notes": ["The remaining notes are on the crystal's structure and ground state.", "The crystal lies 29 meV per atom above another structure of this formula, one built by analogy with a form of GeAs, in space group C2/m."]}, "run_times": {"this_property": ["Our DFT code, r²SCAN single point with Bader charges (2 atoms, 16×16×16 k-mesh): 3 s on 4 vCPUs (AMD EPYC)."]}}